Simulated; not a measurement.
{"formula": "CaFeTi(PO4)3", "space_group": "R3c", "property": "band gap", "method": {"name": "HSE06, without phonons or spin–orbit coupling", "program": "dft", "known_error": "In our tests on 44 magnetic insulators of 3d metals, HSE06 missed the measured gap, mostly an edge of absorption, by 0.7 eV on average, and was usually too wide."}, "notes": ["Excitations within a partly filled d shell can absorb light far below this gap.", "The remaining notes are on the crystal's structure and ground state.", "r²SCAN+U can choose the wrong magnetic order, or give one to a crystal that really has none."], "structure": {"cell": {"a": 8.578, "c": 21.729}, "sites": [["Ca", "6a", 0, 0, 0], ["Fe", "6a", 0, 0, 0.145], ["Ti", "6a", 0, 0, 0.3508], ["P", "18b", 0.043, 0.375, 0.4137], ["O", "18b", 0.0099, 0.1995, 0.6891], ["O", "18b", 0.0288, 0.1879, 0.4143], ["O", "18b", 0.1524, 0.4721, 0.4722], ["O", "18b", 0.1631, 0.4791, 0.7487]], "relaxed_in": "r²SCAN+U (U = 2.5 eV on Fe and 1.4 eV on Ti)", "starting_structure": "a calculated one from the Materials Project"}, "values": {"band_gap_eV": 4.02, "gap_type": "direct", "valence_top_at": "Γ", "conduction_bottom_at": "Γ", "least_direct_gap_eV": 4.02, "sizes_of_the_largest_moments_within_atomic_spheres_μB": {"Fe": 4.06}}, "ground_state": {"method": "r²SCAN+U", "program": "dft", "energy_above_hull_meV_per_atom": 0, "band_gap_eV": 2.86, "magnetic_order": "antiferromagnetic"}, "run_times": {"this_property": ["HSE06 single point with band energies (36 atoms, 16 k-points, bands at 2 k-points, spin-polarised): 2.2 min on 16 vCPUs (AMD EPYC)."]}}